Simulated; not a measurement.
{"formula": "Ba2(BO3)Br", "space_group": "P-3m1", "property": "point defect", "of": {"defect": "B vacancy"}, "method": {"name": "r²SCAN supercell at one k-point, searched from several starting structures in PBEsol, corrected for its size, and set against HSE06's band edges", "program": "VASP 6.6.1, with our DFT code for the band edges and the permittivity, and pydefect 0.10.1 for the correction"}, "notes": ["Charges from +3 to −3 were calculated, in a supercell of 56 atoms whose images lie 11.1 Å apart. There, at one mean-value k-point, away from Γ, VASP relaxed 37 defect structures with PBEsol, and then, with r²SCAN, the best at each charge that the defect held. A relaxation stops, often at its first step in the second functional, once it is predicted to gain under 4 meV more in the first or 8 meV in the second, and that gain is counted. One that runs out of steps may have up to 50 meV left. The size correction (after Kumagai and Oba) uses a static permittivity of 7.5 to 9.5 by axis.", "The remaining notes are on the crystal's structure and ground state.", "The gap in r²SCAN is typically 20 to 30% too narrow, by our tests."], "caution": "Some of these results are doubtful; see the notes after them.", "structure": {"cell": {"a": 5.527, "c": 11.089}, "sites": [["Ba", "2d", "1/3", "2/3", 0.0733], ["Ba", "2d", "1/3", "2/3", 0.7019], ["B", "2c", 0, 0, 0.1322], ["O", "6i", 0.1449, 0.8551, 0.8681], ["Br", "2d", "1/3", "2/3", 0.3874]], "relaxed_in": "r²SCAN", "starting_structure": "a calculated one from the Open Quantum Materials Database"}, "values": {"host_band_gap_eV": 4.89, "stable_charges": [2, 1, 0, -1, -2, -3], "transition_levels": [{"charges": "+2/+1", "above_valence_band_eV": 0.61, "below_conduction_band_eV": 4.27}, {"charges": "+1/0", "above_valence_band_eV": 2.21, "below_conduction_band_eV": 2.68}, {"charges": "0/-1", "above_valence_band_eV": 2.23, "below_conduction_band_eV": 2.66}, {"charges": "-1/-2", "above_valence_band_eV": 3.13, "below_conduction_band_eV": 1.75}, {"charges": "-2/-3", "above_valence_band_eV": 3.23, "below_conduction_band_eV": 1.66}], "formation_energy_with_fermi_level_at_valence_band_top_eV": {"+2": 0.25, "+1": 0.86, "0": 3.07, "-1": 5.3, "-2": 8.43, "-3": 11.66}, "formation_energy_with_fermi_level_in_mid_gap_eV": 2.86, "growth_for_these_energies": {"favours_the_defect": "most", "chemical_potentials_from_elements_at_0_K_eV": {"B": -6.76}, "in_equilibrium_with": ["O₂ gas at 1000 K and 1 bar", "solid BaO from the Materials Project", "solid Ba₂OBr₂ from the Materials Project"]}, "opposite_growth": {"chemical_potentials_from_elements_at_0_K_eV": {"B": -0.2}, "in_equilibrium_with": ["solid Ba₃(BO₃)Br₃ from the Materials Project", "solid BaB₆ from the Materials Project", "solid Ba₂B₅O₉Br from the Materials Project"], "adds_to_formation_energy_eV": 6.56}, "unpaired_electrons": {"+2": 1, "+1": 0, "0": 1, "-1": 0, "-2": 1, "-3": 0}, "capture_of_a_carrier": {"charge_before": 0, "captures": "electron", "zero_phonon_line_eV": 2.66, "relaxation_energy_eV": 1.36, "mean_phonon_energy_meV": 49, "huang_rhys_factor": null, "classical_barrier_to_nonradiative_capture_eV": 0.31, "emission_peak_if_radiative_eV": 1.3, "emission_width_at_300_K_eV": 0.71}}, "ground_state": {"method": "r²SCAN", "program": "our DFT code", "energy_above_hull_meV_per_atom": 0, "magnetic_order": "none"}, "notes_on_the_results": {"notes": ["Aligned by the mean electrostatic potential, HSE06's valence-band top lies 0.78 eV below r²SCAN's, and its conduction-band bottom 0.21 eV above r²SCAN's, whose gap is 3.89 eV with the supercell's settings. Unless it is said below, a deep level stays put while those edges move, so its depth changes by that edge's shift.", "At a charge of −3, its 3 nearest O (at first 1.39 Å away) move about 0.4 Å outwards. At a charge of −2, with one unpaired electron and 87% of the atoms' spin on two O, its 3 nearest O (at first 1.39 Å away) move about 0.3 Å outwards. At a charge of −1, its 3 nearest O (at first 1.39 Å away) move by up to 0.5 Å outwards and 0.2 Å inwards, and two O have formed a bond of 1.49 Å. At a charge of 0, with one unpaired electron and 86% of the atoms' spin on two O, one O atom nearby moves 1.0 Å towards the site, and then has 1 O at 1.43 Å. At a charge of +1, one O atom nearby moves 1.3 Å, into the empty site, and then has 2 O at 1.46 Å.", "At a charge of 0 the defect can capture an electron from the conduction-band bottom, which frees 2.66 eV. The atoms then move, by 12.1 amu^½ Å in mass-weighted distance, and give 1.36 eV to phonons, so the emission peaks at 1.30 eV. Of that relaxation, 0.38 eV is the correction for the cell's size, mostly for the ions' polarisation beyond it. The motion and its forces are only those within the cell. By the forces that set off that motion, the phonons' mean energy is 49 meV, and so the Huang–Rhys factor is 28. That makes the band 0.61 eV wide at half its height in the cold, and 0.71 eV at 300 K. The two states' parabolas cross 0.31 eV up, which is the classical barrier to capture without light. Any error in HSE06's gap passes into these energies. Stiff modes rule the phonons' mean energy, and far softer ones the atoms' motion, so that Huang–Rhys factor can't be trusted. In our tests in GaN, this method's emission peaks were 0.15 to 0.9 eV too low.", "At a charge of +2 and 0 at least one starting structure didn't settle, or rearranged the whole cell, and is left out. At a charge of −1 or above, the vacancy's holes can bond the anions around it in many ways. So further starting structures brought those anions together, or moved one towards the empty site. The most promising new structures, if any, were also relaxed in r²SCAN, and count where it finds them clearly lower. A still lower one isn't ruled out.", "Br₂ and O₂ are taken as no richer than at 1000 K and 1 bar, and all else is at 0 K. With the Fermi level less than 1.00 eV below the conduction-band bottom its energy is below zero, so it would form until it had pushed the Fermi level back.", "The size correction reaches 2.0 eV, so the energy at a charge of −3 is less sure. The level (+2/+1) lies inside r²SCAN's own valence band, and would leave the gap if it moved with that edge to HSE06's. By this method, the last hole at a charge of +2 is bound hardly more deeply, if at all, than one that traps itself in the perfect crystal, which gains 0.50 eV with its self-interaction avoided. So it may belong or pass to the host, and that charge may not be stable. The charges 0 and −2 are stable by 0.05 eV at most, which is within this method's error, so they may not all be stable. Its structure at a charge of +2 isn't described here, and may differ by bonds that are broken or made. Only the nearest neighbours are listed, so longer bonds may be left out. HSE06 often makes so wide a gap too narrow, by a few tenths of an eV or, in the widest, by over 2 eV, so levels may lie further from one edge or both than is given, and one just inside the true gap may be missed. The edges' error also passes into the formation energies of charged states, and of those with a shallow or localised carrier."], "on_the_method": {"known_error": "This sort of defect wasn't checked systematically, but donors' levels deeper than 0.1 eV were 0.4 eV from measured ones on average, and anion vacancies' 0.6 eV; formation energies were 0.5 eV off for Schottky and Frenkel pairs, nearly all in halides, and a like calculation of neutral oxygen vacancies was 0.8 eV off."}}, "run_times": {"this_property": ["Our DFT code, r²SCAN single point (14 atoms, 36 k-points): 6 s on 4 vCPUs (Intel Xeon).", "Our DFT code, HSE06 single point with band energies (14 atoms, 36 k-points, bands at 1 k-point): 27 s on 16 vCPUs (Intel Xeon).", "Our DFT code, r²SCAN single point with band energies (14 atoms, 81 k-points, bands at 4 k-points): 6 s on 4 vCPUs (Intel Xeon).", "Our DFT code, r²SCAN DFPT Γ-point phonons, permittivity and Born charges with their ground state (14 atoms, 36 k-points, further k-points of its own for the field's response): 22 s on 16 vCPUs (AMD EPYC).", "pydefect, finite-size charge corrections, 39 runs: 1 to 4 s each on 4 vCPUs, summing to 90 s.", "Its runs, timed or not, include those on the perfect crystal, and any on an element, but not those behind its hull of competing phases."]}}